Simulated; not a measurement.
{"formula": "Zr2Co", "space_group": "I4/mcm", "property": "relaxed structure and ground state", "method": {"name": "r²SCAN+D4", "program": "dft", "in_general": "The crystal is relaxed with density functional theory in a plane-wave PAW code, using r²SCAN+D4, with spin. That is r²SCAN, a meta-GGA functional, with the D4 correction for dispersion forces. DFT starts from a learned potential's guess (PET-MAD or PET-OMat) where that lies near the starting structure, and from the starting structure too where the guess goes far. A few collinear magnetic orders are tried wherever a moment survives, and the relaxation keeps the starting symmetry unless such an order lowers it. All this is at 0 K, for perfectly ordered crystals, without zero-point energy, spin–orbit coupling or a Hubbard U. D4 adds an attraction between pairs of atoms, whose strength goes by their elements, their numbers of neighbours and their estimated charges, and a term for triples. For many elements the pairs' strength can change abruptly with the number of neighbours, which put steps of up to 40 meV per atom in the energies of their measured crystals as we scaled the cells. Such steps turned up with Be, Na, Mg, K, Ca, Cr, Mn, Fe, Co, Ni, Rb, Sr, Tc, Ru, Pd, In, Sn, Cs, Ba, Eu, Re, Os, Tl and Pb, though seldom with some of them. Smaller ones, of up to about 7 meV per atom, also turned up with some of the other elements, most often Mo and W.", "caveats": ["In our tests, without D4, r²SCAN made most magnetic metals' net moments too large, a few by over half. A weak moment can be several times too large, and even a large one may not be real.", "r²SCAN puts the magnetic metals Cr, Fe and Co too low in energy beside many of their compounds, so one that has been made can seem unstable, most of all where that element is among its competing phases. In our tests, the formation energies of CoSb, Co₂P, Zr₂Co, HfCo₂, FeGe, FeSi and Cr₃Si lay about 0.1 to 0.2 eV per atom above measured ones, but those of Pt's alloys with Cr or Fe (CrPt₃, FePt, FePt₃ and Fe₃Pt) lay about as far below."]}, "notes": ["r²SCAN puts the magnetic metals Cr, Fe and Co too low in energy beside many of their compounds, so one that has been made can seem unstable, most of all where that element is among its competing phases. In our tests, the formation energies of CoSb, Co₂P, Zr₂Co, HfCo₂, FeGe, FeSi and Cr₃Si lay about 0.1 to 0.2 eV per atom above measured ones, but those of Pt's alloys with Cr or Fe (CrPt₃, FePt, FePt₃ and Fe₃Pt) lay about as far below.", "In our tests, without D4, r²SCAN made most magnetic metals' net moments too large, a few by over half. A weak moment can be several times too large, and even a large one may not be real.", "The dispersion term of r²SCAN+D4 can change abruptly with an atom's number of neighbours. As we scaled measured crystals' cells, this put steps of up to 9 meV per atom in the energies of some with Co. We didn't check this crystal or its elements' references for such a step. One could make its cell and energy wrong."], "values": {"volume_Å3_per_atom": 18.5, "density_g_per_cm3": 7.22, "formation_energy_eV_per_atom": -0.157, "band_gap_eV": 0.0, "magnetic_order": "antiferromagnetic", "net_spin_moment_μB_per_formula_unit": 0.0, "largest_atomic_spin_moment_μB": 0.84}, "structure": {"cell": {"a": 6.307, "c": 5.583}, "sites": [["Zr", "8h", 0.175, 0.675, 0], ["Co", "4a", 0, 0, 0.25]], "relaxed_in": "r²SCAN+D4", "starting_structure": "a measured one from the Crystallography Open Database", "before_relaxation": {"space_group": "I4/mcm", "cell": {"a": 6.364, "c": 5.518}, "sites": [["Zr", "8h", 0.1704, 0.6704, 0], ["Co", "4a", 0, 0, 0.25]]}}, "measured": ["Measured at an unlisted temperature: a = 6.364 Å and c = 5.518 Å (Havinga et al., Journal of the Less-Common Metals 27, 169, 1972; COD 1524514). The relaxed volume is 0.6% smaller. In the measured cell, the relaxed fractional coordinates put every atom within 0.05 Å of its measured place."], "notes_on_the_results": {"notes": ["Relaxed Zr₂Co: space group I4/mcm, 6 atoms in the primitive cell, 18.50 Å³ per atom, 7.22 g/cm³", "Neighbours: Zr has 4 Co at 2.71 Å and 11 Zr at 3.10 to 3.56 Å. Co has 8 Zr at 2.71 Å and 2 Co at 2.79 Å.", "Formation energy: −0.157 eV per atom, from ω-Zr (space group P6/mmm; r²SCAN+D4 puts this form 13 meV per atom lower than hcp Zr) and ferromagnetic fcc Co (space group Fm-3m; r²SCAN+D4 puts this form 26 meV per atom lower than hcp Co).", "Magnetism: antiferromagnetic, with no net moment. Spins are opposed in all of the Co–Co pairs at 2.79 Å. The moments within atomic spheres, whose radii are about 0.4 of each atom's shortest bond and so grow with it, are Co ±0.84 μB.", "This is the lowest state found from ten collinear starts. On the structure relaxed from parallel spins, rougher runs with fewer k-points give the states these energies in meV per Co, by the share of Co–Co pairs that are opposed: this order (all at 2.77 Å and half at 4.45 Å), −17.4; parallel (0.5 μB on Co), 0; half at 2.77 Å and half at 4.45 Å (0.5 μB on Co), +1.6; all at 2.77 Å and none at 4.45 Å (0.6 μB on Co), +1.9. With each relaxed and with the full k-points, this state lies 17.6 meV per Co below parallel spins. The list leaves out further states, from +3.2 up.", "This order strains the crystal by up to 0.3%, which is averaged out in the structure above.", "Band gap (r²SCAN+D4): none, so it is a metal. The density of states at the Fermi level, averaged over about 0.1 eV, is 0.86 per eV per atom."]}, "run_times": {"this_calculation": ["r²SCAN+D4 single point, 11 runs: from 6 s (6 atoms, 5×5×5 k-mesh, spin-polarised) to 45 s (12 atoms, 144 k-points, spin-polarised, light settings) on 4 vCPUs, summing to 3.8 min.", "r²SCAN+D4 single point, 4 runs (spin-polarised): from 13 s (12 atoms, 180 k-points, light settings) to 48 s (24 atoms, 72 k-points, light settings) on 16 vCPUs, summing to 2.0 min.", "r²SCAN+D4 relaxation, 2 runs (spin-polarised, 5 steps): 14 s (6 atoms, 7×7×7 k-mesh) and 17 s (12 atoms, 180 k-points) on 16 vCPUs (AMD EPYC).", "r²SCAN+D4 single point (6 atoms, 7×7×7 k-mesh, spin-polarised, light settings): 45 s on 4 vCPUs (AMD EPYC).", "r²SCAN+D4 single point with band energies (12 atoms, 384 k-points, bands at 193 k-points, spin-polarised): 44 s on 16 vCPUs (Intel Xeon).", "Together these used 70 vCPU-minutes."]}}